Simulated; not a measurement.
{"step": "HI* + Br* → HBr* + I*", "covered_by": "I*, 7 in the cell, or 6.2 a nm²", "face": "Mo(110)", "about": "Part of a network of reactions for the thermal atomic layer deposition of Mo on itself. The slab was cut from the crystal at rev-vdW-DF2's lattice (a = 3.149 Å), and is 6.7 Å thick, with its lowest 50% of atoms held. In rev-vdW-DF2's tests of this slab with Cl, CO and an adatom, a finer k-mesh than the energies' moved an energy of adsorption by up to 0.03 eV (1.5%), a wider cell (where the site was the same) by 0.02 eV (0.8%), and more held layers by 0.02 eV (0.9%), where the percentages are of those energies' mean size. ", "method": "Plane-wave PAW DFT in our DFT code. rev-vdW-DF2 made the structures and vibrations, from starts that learned potentials proposed, and r²SCAN+rVV10, optB88-vdW and RPBE are single points on those structures. optB88-vdW is close kin to rev-vdW-DF2, so their agreement shows little. RPBE has no dispersion, so it binds large fragments too weakly, to the slab and to each other. A star marks what is adsorbed. Energies are electronic, with no zero-point energy unless they say so. PET-MAD ran with D3 dispersion. The slab is Mo64, with its lowest 32 atoms held, in a cell of 1.12 nm² by 27.5 Å, with a dipole correction. Its k-mesh is 2×2 shifted for structures and 3×3 for energies, which are extrapolated from a Gaussian smearing of 0.2 eV. Each energy had a search for lower electronic states. rev-vdW-DF2's also tested for a magnet, and the other methods have spin only where it found one. In a bond or a structure the slab's atoms are marked (s) and the layer's (l), and z is from the slab's highest atom under the layer alone. Atoms count as bonded within 1.22 times the sum of their covalent radii plus 0.1 Å, and hollows of different stacking aren't told apart. Wavenumbers are with the slab held still, so by the reduced mass the stretch of a bond to one of its atoms is too low, by up to about half where that atom is much the lighter. The layer is held still too, so the stretch of a heavy atom's bond to one of its light atoms can be several times too low. The layer's copies are spectators, and whatever the equation names is added to them. Every structure has that same count, which stay whole on the slab but are arranged anew, and its energy is taken against the layer alone, as its own search arranged it, which needn't be the lowest way. What is added can squeeze the spectators into the rest of a small cell, which can cost more than on a wide face at this coverage. Only a metal atom that is added, bare or in a complex, may bond to spectators, and not if one of its ligands is their like. Any other bond to one counts as another species, and so as another step. Whether such a layer would form, or last at a process's temperature, isn't tested here. Each reactant and product is at its lowest found, in a cell of its own with the whole layer.", "the_layer_alone_in_rev-vdW-DF2": {"copies_by_their_bonds": {"I to 3 Mo": 6, "I to 4 Mo": 1}}, "search": "The learned potential PET-MAD began 36 scans and 80 guesses with the bonds half made, tried tops in 64 further arrangements of the spectators, and refined the lowest. DFT tried 4 of its lowest paths, and a lower one may exist. Moves between sites, of the spectators too, are taken to be faster than the step.", "known_errors": ["Against 15 barriers of small molecules on Ru, Rh, Ir and NiAl, derived from measurements (three are those of functionals that match molecular beams, one of them RPBE), the mean absolute error was 0.41 eV (46% of the mean size) in rev-vdW-DF2, 0.50 (55%) in r²SCAN+rVV10, 0.35 (39%) in optB88-vdW and 0.16 (18%) in RPBE. On average rev-vdW-DF2 put the 7 from the gas 0.56 eV (77%) too low, the 5 splittings on the surface 0.29 eV (31%) too low and the 3 recombinations 0.28 eV (22%) too high. In rev-vdW-DF2, 29 differences between them of over 0.2 eV (0.87 on average) were 58% off, and 86% had the right sign. So rev-vdW-DF2 missed our pass mark (0.2 eV and 25%, with differences under 50% off and 85% right in sign). RPBE met it. Trends between faces are barely tested. No measured case had a halogen, a precursor or a large ligand, or was on Mo or a silicide.", "That check is of clean faces. Among spectators only two values were checked, water's binding among O on Ru and CO's barrier to burning among O on Rh (with 0.44 of a layer, against the measured 0.5), and the mean absolute error was 0.18 eV (20% of the mean size) in rev-vdW-DF2, 0.33 (37%) in r²SCAN+rVV10, 0.18 (21%) in optB88-vdW and 0.27 (30%) in RPBE. These are too few for a pass.", "A lower arrangement may exist. A fragment that is no step's reactant has seldom had such a start.", "Of 161 random states and tops on covered faces, a search twice as long from another seed found one lower by over 0.1 eV for 29 (18%), by 1.12 eV at most, and only a higher one for 25. It found one for 1 of the 2 that had none.", "In 14 random cases with no spin in the narrower cells, VASP's r²SCAN+rVV10 gave the saddles' heights over their two ends within 0.008 eV of this program's on average (1.0% of their mean size), and 0.04 eV at worst."], "outcome": "On the lowest proposed path DFT couldn't converge this step's saddle, so the barrier is only an estimate, which may be too high or too low. The top is no stationary point: DFT relaxed it with its reacting coordinates held where PET-MAD's path was highest, and with springs on any other bond within the adsorbate that was about to part. ", "top_above_the_reactants_eV": {"clean": {"rev-vdW-DF2": 0.19, "r²SCAN+rVV10": 0.21, "optB88-vdW": 0.21, "RPBE": 0.24}}, "top_above_the_products_eV": {"clean": {"rev-vdW-DF2": 0.08, "r²SCAN+rVV10": 0.09, "optB88-vdW": 0.08, "RPBE": 0.13}}, "reaction_energy_eV": {"covered": {"rev-vdW-DF2": -0.02, "r²SCAN+rVV10": -0.02, "optB88-vdW": -0.04, "RPBE": -0.08, "range": "0.06 eV, of values near zero (0.02 eV without RPBE)", "signs": "too near zero to tell"}, "clean": {"rev-vdW-DF2": 0.11, "r²SCAN+rVV10": 0.12, "optB88-vdW": 0.12, "RPBE": 0.11}}, "in_rev-vdW-DF2": {"apart": {"HI*": "I to 3 Mo", "Br*": "Br to 3 Mo", "HBr*": "Br to 1 Mo", "I*": "I to 3 Mo"}, "at_the_top": {"bonds_to_the_slab_Å": {"I1–Mo(s)": [2.82, 3.1], "Br3–Mo(s)": [2.78]}, "own_bonds_Å": {"H2–Br3": 1.49}, "bader_charge_e": -0.45, "bader_charges_e": {"I1": -0.38, "H2": 0.15, "Br3": -0.22}, "work_function_eV": {"the_layer_alone": 4.12, "with_it": 4.14}, "wavenumbers_cm-1": "58 79 83 88 92 117 298 409 1883", "to_the_nearest_spectators_Å": ["I1–I(l) 3.56", "I1–I(l) 3.58", "Br3–I(l) 3.59"], "structure_Å": "I1 0.00 0.00 2.49; H2 2.26 -0.17 2.83; Br3 3.74 -0.10 2.71; Mo(s) -1.82 -0.23 -0.01; Mo(s) 0.93 -0.26 -0.15; Mo(s) 3.64 -0.20 -0.07; I(l) -0.07 -3.54 2.22; I(l) 1.76 3.11 2.23; I(l) 3.51 -3.63 2.14"}}, "doubts": ["Some of these results are doubtful; see the notes after them."], "notes_on_the_results": {"doubts": ["In rev-vdW-DF2 1 of 5 starts of HI* on the clean face didn't stay as they were. The lowest of those became H* + I*, 2.49 eV below the given state, which may be short-lived."]}, "run_times": ["a search for a fragment's layers with the learned potential PET-MAD (74 atoms): 528 s on 16 vCPUs (AMD EPYC).", "anneals by molecular dynamics, and relaxations with a learned potential, and not DFT (71 atoms): 73 s on one shared H100.", "relaxations with a learned potential, and not DFT (71 atoms): 1 s on one shared H100.", "rev-vdW-DF2 relaxation of a slab in our DFT code, 5 runs (71 atoms): 49 to 429 s each on 16 vCPUs (AMD EPYC, Intel Xeon).", "rev-vdW-DF2 single point on a slab in our DFT code, with a search for lower electronic states, 4 runs (71 to 74 atoms): 37 to 591 s each on 16 vCPUs (AMD EPYC, Intel Xeon).", "a search for a fragment's poses with the learned potential PET-MAD (66 atoms): 102 s on 16 vCPUs (AMD EPYC).", "a search for a step's saddles with the learned potential PET-MAD, 2 runs (67 to 74 atoms): 1,468 to 2,435 s each on 16 vCPUs (AMD EPYC, Intel Xeon).", "a search for a fragment's poses among spectators with the learned potential PET-MAD (73 atoms): 177 s on 16 vCPUs (AMD EPYC).", "rev-vdW-DF2 search for a saddle and its ends in our DFT code, with the learned potential PET-MAD choosing the steps (74 atoms): 451 s on 16 vCPUs (AMD EPYC).", "r²SCAN+rVV10 single point on a slab in our DFT code, with a search for lower electronic states, 2 runs (71 to 74 atoms): 151 to 275 s each on 16 vCPUs (AMD EPYC, Intel Xeon).", "optB88-vdW single point on a slab in our DFT code, with a search for lower electronic states, 2 runs (71 to 74 atoms): 65 to 103 s each on 16 vCPUs (AMD EPYC, Intel Xeon).", "RPBE single point on a slab in our DFT code, with a search for lower electronic states, 2 runs (71 to 74 atoms): 45 to 50 s each on 16 vCPUs (AMD EPYC).", "rev-vdW-DF2 force constants of an adsorbate by finite differences in our DFT code (74 atoms): 409 s on 16 vCPUs (Intel Xeon)."]}